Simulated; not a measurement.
{"material": "amorphous Si₂₉Bi₂₀Ti₂₀Te₃₁ oxide", "family": "optical oxide films and glasses", "design": {"base": "Bi", "second": "Te", "second_percent": 31, "third": "Si", "third_percent": 29, "fourth": "Ti", "fourth_percent": 20}, "nominal_atomic_percent": {"Bi": 6.9, "O": 65.52, "Si": 10.0, "Te": 10.69, "Ti": 6.9}, "method": "One cell of this glass, which learned potentials quenched from the melt and DFT then relaxed. One cell's values scatter about the glass's. Springs kept the hot anions from pairing. So fast a quench leaves more disorder than a real glass has, and the composition may really crystallise or unmix. VASP then calculated the cells in r²SCAN+rVV10 at one k-point, without spin. A cell counts as relaxed if no force is over 0.15 eV/Å. A learned potential proposes how the ions follow a strain or a field, and directions in which it slides are pinned. That can leave one cell's modulus a fifth too high. The moduli are Voigt's averages, an upper bound. Neighbours are counted within 1.32 times the cation's usual distance to its three nearest anions, and their means are over the cations. The mean bond length averages each kind of bond's median. The formation energy is from the elements' crystals and molecules, whose runs had their own cutoff and k-meshes, with no correction. The electrons' responses are plain r²SCAN's. ε∞ and the Born charges are from our DFT code, by perturbation theory on a 3×3×3 mesh, and the ions' part of κ from its r²SCAN+rVV10 forces at one k-point. For the charges and the ions' part, our DFT code first relaxed each cell's atoms and volume again, in r²SCAN+rVV10. ε∞, the other values and any relaxed structure shown are of the cells as VASP had relaxed them. The spectrum is VASP's, of independent electrons on a 2×2×2 mesh, with the empty bands raised by HSE06's shift. Tauc's line is fitted where α is 30,000 to 200,000 per cm, and no gap is given where it ends well below the cells' lowest transitions. The index is at 633 nm, from our DFT code's ε∞, with that spectrum's dispersion.", "check_against_measurements": {"summary": "Against measurements on dense films and bulk glasses of oxides and oxynitrides, this method's mean error, and its root-mean-square error in a change, were: density 1% low and 5% (45 cases); Young's modulus 18% low and 21% (29 cases); index 1% high and 3% (34 cases); dielectric constant κ 3% low and 37% (76 cases); Tauc gap 13% low and 23% (31 cases, and 1 with no value). Over amorphous materials of all sorts, they were 1% high and 2% for 50 bond lengths, and 1% high and 13% for 53 coordination numbers. No formation energy or thermal conductivity was compared. Those cases had ε∞, the Born charges and the forces from VASP, so the index and κ with our DFT code's haven't been compared with measurements.", "properties": {"density": {"bar": "met", "least_change_taken_as_resolved": "12%"}, "Young's modulus": {"bar": "missed, with an error in a change of 21% (23% among films), against a bar of 11% and 64% for predicting no change", "least_change_taken_as_resolved": "26%"}, "refractive index": {"bar": "missed, with an error in a change of 4.1% among films, against a bar of 3.5% and 19% for predicting no change", "least_change_taken_as_resolved": "7%"}, "dielectric constant κ": {"bar": "missed, with an error in a change of 37% (45% among films), against a bar of 15% and 90% for predicting no change", "least_change_taken_as_resolved": "57%"}, "Tauc gap": {"bar": "missed, with an error in a change of 23%, against a bar of 9% and 39% for predicting no change", "least_change_taken_as_resolved": "26%"}, "mean bond length": {"bar": "missed, with an error in a change of 2.7% among films, against a bar of 2% and 22% for predicting no change", "least_change_taken_as_resolved": "4%"}, "mean coordination number": {"bar": "missed, with an error in a change of 13% (15% among films), against a bar of 10% and 69% for predicting no change", "least_change_taken_as_resolved": "17%"}}}, "atoms_in_the_cell": {"Bi": 6, "O": 65, "Si": 10, "Te": 11, "Ti": 7}, "density_g_per_cm3": 4.523, "youngs_modulus_gpa": 51.674, "mean_coordination": 4.5, "mean_bond_length_angstrom": 1.942, "formation_energy_ev_per_atom": -2.153, "static_dielectric_constant": 16.224, "refractive_index": 1.974, "tauc_gap_ev": 3.694, "bulk_modulus_gpa": 33.878, "shear_modulus_gpa": 20.739, "electronic_dielectric_constant": 3.712, "hse06_gap_between_levels_at_gamma_ev": 3.414, "failures": [], "structure_from_the_learned_potential": {"cubic_cell_side_angstrom": 11.565, "positions_angstrom": {"Bi": [[9.752, 0.676, 7.454], [4.2, 1.153, 9.67], [5.37, 9.78, 3.543], [9.731, 6.816, 4.787], [1.132, 3.793, 4.704], [0.071, 0.702, 10.901]], "O": [[6.473, 10.058, 5.404], [10.056, 3.249, 1.391], [9.359, 7.625, 9.358], [0.257, 10.086, 0.819], [5.129, 4.765, 3.771], [7.782, 0.709, 9.458], [5.03, 11.005, 1.519], [1.392, 9.109, 9.98], [2.04, 10.22, 5.488], [8.872, 0.221, 5.348], [2.345, 6.459, 9.447], [7.627, 6.274, 4.395], [7.997, 4.054, 2.779], [9.318, 6.999, 6.841], [4.524, 11.377, 4.609], [10.058, 2.669, 3.889], [1.778, 4.98, 7.251], [11.379, 1.5, 8.866], [3.683, 2.618, 11.503], [11.208, 10.596, 4.085], [10.366, 2.459, 6.457], [2.382, 2.75, 9.128], [1.591, 7.506, 0.29], [3.02, 2.769, 4.303], [6.125, 4.564, 6.04], [11.532, 11.263, 6.777], [6.953, 1.38, 0.218], [4.928, 6.058, 8.194], [3.09, 5.319, 1.004], [7.754, 9.662, 9.927], [6.673, 7.968, 7.179], [5.406, 3.413, 8.294], [2.729, 0.881, 2.186], [0.223, 5.166, 0.565], [2.189, 7.593, 7.042], [0.638, 2.666, 11.563], [8.27, 1.454, 2.474], [7.984, 3.295, 5.339], [9.591, 0.857, 11.391], [9.146, 9.721, 7.702], [9.574, 5.078, 8.843], [4.574, 4.827, 10.422], [0.968, 3.565, 2.484], [2.751, 7.73, 2.679], [6.686, 10.658, 7.703], [3.773, 11.476, 7.596], [8.804, 9.116, 4.904], [7.089, 10.829, 2.941], [2.531, 5.623, 4.424], [4.571, 6.772, 5.633], [4.227, 9.29, 6.42], [7.041, 5.059, 9.479], [8.104, 3.1, 7.965], [5.489, 11.064, 10.067], [3.901, 8.627, 8.788], [2.876, 0.004, 10.945], [8.558, 3.093, 10.455], [10.417, 9.947, 9.988], [11.555, 6.674, 8.271], [0.463, 7.334, 4.369], [10.264, 4.785, 5.36], [5.385, 1.918, 2.718], [1.5, 2.35, 6.561], [3.83, 8.997, 0.011], [5.934, 1.424, 6.437]], "Si": [[9.061, 2.855, 2.593], [9.947, 6.559, 8.263], [9.61, 3.308, 5.334], [0.039, 3.643, 1.139], [6.871, 10.894, 9.318], [8.259, 1.525, 10.817], [8.334, 4.11, 9.22], [1.582, 6.408, 8.001], [5.48, 4.835, 9.086], [9.158, 9.227, 9.247]], "Te": [[3.545, 2.554, 2.432], [11.482, 8.721, 11.22], [1.579, 6.231, 1.705], [0.808, 3.147, 8.107], [0.832, 0.065, 5.159], [3.209, 10.628, 1.002], [9.187, 10.727, 3.863], [4.212, 4.888, 5.447], [2.814, 4.15, 10.841], [2.696, 9.769, 7.47], [2.283, 7.629, 4.542]], "Ti": [[5.218, 11.296, 6.267], [6.582, 0.824, 1.927], [2.881, 8.091, 10.323], [4.906, 7.625, 7.287], [6.636, 2.993, 6.897], [7.692, 9.307, 6.549], [6.997, 4.679, 4.207]]}}, "structure_relaxed_by_dft": {"cubic_cell_side_angstrom": 11.656, "positions_angstrom": {"Bi": [[10.044, 0.393, 7.375], [4.248, 1.25, 9.627], [4.216, 10.545, 4.132], [9.666, 6.914, 5.376], [0.9, 4.185, 4.952], [0.452, 0.684, 11.113]], "O": [[6.171, 10.73, 5.426], [10.159, 3.03, 1.71], [9.367, 7.738, 9.518], [0.612, 10.146, 0.26], [5.296, 4.776, 3.844], [8.224, 0.888, 9.57], [5.273, 11.062, 1.118], [1.675, 9.007, 9.627], [2.059, 10.341, 4.856], [8.781, 11.525, 5.318], [2.459, 6.433, 8.846], [7.964, 6.097, 4.428], [7.965, 3.626, 3.053], [9.06, 6.327, 7.319], [4.126, 0.547, 5.358], [10.065, 2.503, 4.263], [1.393, 5.317, 6.746], [11.468, 1.285, 8.864], [4.198, 3.082, 11.321], [11.273, 11.15, 3.661], [10.271, 2.48, 6.857], [2.064, 2.421, 9.529], [1.855, 7.18, 11.356], [3.131, 2.889, 4.137], [6.106, 4.741, 6.147], [0.144, 11.361, 6.4], [7.4, 1.165, 0.381], [5.709, 6.803, 8.585], [2.728, 5.06, 1.013], [8.001, 9.956, 9.828], [6.677, 8.37, 6.6], [5.4, 4.171, 8.669], [3.012, 0.388, 2.738], [0.263, 4.435, 0.076], [1.639, 7.984, 6.837], [0.91, 2.056, 1.122], [8.516, 1.068, 2.737], [8.004, 3.383, 5.737], [10.028, 0.84, 11.528], [9.147, 9.51, 7.459], [9.727, 5.2, 9.66], [4.436, 5.84, 10.59], [0.621, 4.412, 2.526], [2.157, 7.369, 2.375], [6.997, 11.137, 7.702], [3.993, 11.364, 7.927], [8.545, 9.095, 4.72], [7.152, 10.697, 2.915], [2.727, 5.537, 4.241], [4.338, 6.614, 5.947], [4.052, 9.28, 6.122], [7.125, 5.242, 10.313], [8.055, 3.599, 8.462], [5.81, 11.507, 10.078], [3.833, 8.65, 8.441], [3.103, 0.024, 11.047], [8.734, 3.121, 10.922], [10.693, 9.949, 9.574], [11.508, 6.746, 8.402], [0.375, 6.63, 4.394], [10.363, 4.735, 5.478], [5.496, 1.597, 2.838], [1.429, 2.518, 6.709], [4.135, 8.933, 11.13], [5.79, 1.887, 7.252]], "Si": [[9.164, 2.551, 2.888], [9.917, 6.461, 8.662], [9.621, 3.289, 5.638], [0.037, 3.395, 1.339], [7.185, 11.283, 9.324], [8.649, 1.497, 11.051], [8.399, 4.296, 9.884], [1.334, 6.607, 7.691], [5.707, 5.513, 9.548], [9.246, 9.279, 9.052]], "Te": [[3.649, 2.155, 2.515], [0.15, 8.797, 10.743], [1.049, 6.03, 1.229], [0.657, 2.936, 8.337], [0.92, 0.22, 4.745], [3.62, 10.343, 0.625], [9.019, 10.746, 3.587], [4.213, 4.762, 5.401], [3.023, 4.399, 10.85], [2.641, 9.727, 7.344], [2.079, 7.36, 4.262]], "Ti": [[5.3, 0.204, 6.687], [6.658, 0.489, 1.903], [3.109, 7.714, 10.08], [5.107, 7.776, 7.142], [6.626, 3.474, 7.392], [7.649, 9.876, 6.176], [7.116, 4.575, 4.381]]}}, "run_times": ["r²SCAN response to a field in our DFT code, 8 runs (99 to 104 atoms): 32 to 45 s each on one H100.", "r²SCAN+rVV10 relaxation in our DFT code, 4 runs (99 to 104 atoms): 72 to 185 s each on 8 vCPUs (AMD EPYC, Intel Xeon).", "r²SCAN+rVV10 force constants in our DFT code, along moves proposed by the learned potential PET-MAD-S 1.6, 4 runs (99 to 104 atoms): 201 to 228 s each on 8 vCPUs (AMD EPYC, Intel Xeon)."]}